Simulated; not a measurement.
{"formula": "Sc3InC", "space_group": "Pm-3m", "property": "surface energy and work function", "of": {"face": "(1 1 1)", "terminations": ["C, with Sc3In at 1.31 Å beneath it as cut", "Sc3In, with C at 1.31 Å beneath it as cut"]}, "method": {"name": "r²SCAN on a slab", "program": "dft", "known_error": "In our r²SCAN tests, work functions were 0.2 eV too low on average and up to 0.7 (37 faces of 16 crystals), and five elements' mean surface energies within 21% of measurement; compounds' are untested."}, "notes": ["The surface stress is rough: in our test on one face of a metal, it went from 0.8 to 1.9 N/m with the mesh and the thickness.", "The cut breaks 16.8 Sc–In (3.21 Å), 16.8 Sc–Sc (3.21 Å) and 8.4 Sc–C (2.27 Å) bonds per nm², for the two new faces together.", "The slab's two sides differ, so its energy and stress are their means, and any pair of numbers is in the order of the terminations.", "The slab is bare and stoichiometric. A learned potential (PET-OMat) chose its cut and starting positions, from which r²SCAN relaxed it, with its middle held. A reconstruction may have been missed, and no other thickness was tried."], "structure": {"cell": {"a": 4.543}, "sites": [["Sc", "3c", 0, 0.5, 0.5], ["In", "1a", 0, 0, 0], ["C", "1b", 0.5, 0.5, 0.5]], "relaxed_in": "r²SCAN", "starting_structure": "a calculated one from the Materials Project", "slab": {"atoms": 30, "thickness_A": 15.7, "surface_cell": {"a": 6.42, "b": 6.42, "gamma": 60.0}}}, "values": {"mean_surface_energy_J_per_m2": 2.22, "work_function_eV": [4.66, 3.86], "mean_tensile_surface_stress_averaged_over_directions_N_per_m": 0.0, "outer_atoms_move_out_from_slab_middle_A": [{"C": -0.33}, {"Sc": -0.05, "In": 0.02}]}, "ground_state": {"method": "r²SCAN", "program": "dft", "energy_above_hull_meV_per_atom": 0, "magnetic_order": "none"}, "notes_on_the_results": {"notes": ["Another cut of this face gives 2.13 J/m²."]}, "run_times": {"this_property": ["The learned potential PET-OMat, first guess at the structure, which DFT may not use (5 atoms): 7 s on 4 vCPUs (Intel Xeon).", "The learned potential PET-OMat, screening and relaxations of candidate slabs, 3 runs (at most 112 atoms): from 39 s (1 face) to 1.8 min (7 faces) on 16 vCPUs (AMD EPYC), summing to 3.2 min.", "r²SCAN relaxation in a fixed cell, 5 runs (cell with vacuum): from 12 s (15 atoms, 64 k-points, 4 steps) to 88 s (60 atoms, 24 k-points, 5 steps) on 16 vCPUs (AMD EPYC), summing to 4.0 min.", "r²SCAN single point, 4 runs: from 16 s (5 atoms, 2,160 k-points) to 45 s (15 atoms, 144 k-points, cell with vacuum) on 4 vCPUs (AMD EPYC), summing to 2.2 min.", "r²SCAN single point, 5 runs: from 28 s (30 atoms, 81 k-points, cell with vacuum) to 67 s (60 atoms, 45 k-points, cell with vacuum) on 16 vCPUs (AMD EPYC), summing to 4.1 min.", "Together these used 3.2 vCPU-hours.", "These runs were for 5 cuts of its faces together."]}}